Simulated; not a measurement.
{"formula": "Tl2HgNpI6", "space_group": "R3", "property": "band gap", "method": {"name": "HSE06, without phonons or spin–orbit coupling", "program": "dft", "known_error": "We have no test on such magnets, and in our tests on four magnetic dioxides of actinides HSE06 missed the measured gap by 0.3 eV on average."}, "notes": ["The least direct gap is taken within one spin.", "Spin–orbit coupling, which is left out, splits a partly filled f shell, and may change this gap markedly.", "Coordinates of k are in the reciprocal axes of the conventional cell.", "The remaining notes are on the crystal's structure and ground state.", "A partly filled 5f shell has several states in r²SCAN, and a calculation can end in one that is up to 0.1 eV per atom above the lowest, with another gap and another ranking of the magnetic orders.", "The ground state's moments on neptunium are the spins alone, without the orbital moments that spin–orbit coupling brings. The real moments on neptunium, and their order, may be quite different, or they may vanish.", "r²SCAN puts the filled 5f levels of neptunium too high and the empty ones too low, so the real gap may be much wider than r²SCAN's, as it was by 1.5 to 2 eV in our tests of three dioxides.", "r²SCAN+rVV10 can choose the wrong magnetic order, or give one to a crystal that really has none."], "caution": "The crystal's structure or ground state is in some doubt; see the notes after the results.", "values": {"band_gap_eV": 1.51, "gap_type": "indirect", "valence_top_at": "Γ", "conduction_bottom_at": "zone-boundary point k = (0, 0.5, 1)", "least_direct_gap_eV": 1.63, "least_direct_gap_at": "Γ", "band_gap_with_spin_orbit_eV": null}, "structure": {"cell": {"a": 8.145, "c": 24.327}, "sites": [["Tl", "3a", 0, 0, 0], ["Tl", "3a", 0, 0, 0.4746], ["Hg", "3a", 0, 0, 0.143], ["Np", "3a", 0, 0, 0.6448], ["I", "9b", 0.0356, 0.7164, 0.5736], ["I", "9b", 0.0665, 0.3468, 0.3833]], "relaxed_in": "r²SCAN+rVV10", "starting_structure": "a calculated one from the Alexandria database"}, "ground_state": {"method": "r²SCAN+rVV10", "program": "dft", "energy_above_hull_meV_per_atom": 123, "band_gap_eV": 0.87, "band_gap_with_spin_orbit_eV": 0.83, "magnetic_order": "ferromagnetic", "kind_of_order_is_decided_in_this_method": false}, "notes_on_the_results": {"notes": ["Both edges belong to the majority spin.", "HSE06 with spin–orbit coupling isn't set up here for magnets. The change that the coupling makes in r²SCAN+rVV10 would leave a gap of 1.47 eV, but what it does to this partly filled shell there needn't hold in HSE06.", "The remaining notes are on the crystal's structure and ground state.", "The crystal's relaxation moved far from the starting structure.", "The magnetic order is undecided, since the lowest states are too close to rank with confidence. The spins lie 8.1 Å or more apart and hardly couple, so they would be paramagnetic at all but the lowest temperatures.", "The gap depends on the order: in r²SCAN+rVV10 and on the same k-points, another state, with opposed spins and no net moment, has a gap that is 0.08 eV wider."]}, "run_times": {"this_property": ["HSE06 single point with band energies, 2 runs (10 atoms, 16 k-points, bands at 2 k-points, spin-polarised): 5.6 to 11 min each on 16 vCPUs (Intel Xeon).", "PBEsol+U single point, 2 runs (10 atoms, 9 k-points, spin-polarised): 31 s to 2.7 min each on 4 vCPUs (Intel Xeon).", "PBEsol+U search for the lowest filling of the orbitals (10 atoms, 9 k-points, spin-polarised, light settings): 9.7 min on 4 vCPUs (Intel Xeon).", "Together these used 5.4 vCPU-hours."]}}